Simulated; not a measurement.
{"formula": "Y2Fe6Ge3", "space_group": "P-62m", "property": "magnetocrystalline anisotropy and orbital moments", "method": {"name": "r²SCAN with spin–orbit coupling, in the projected form, by second variation, summed by tetrahedra, without the spins' canting", "program": "dft", "known_error": "On 20 ferromagnetic metals in our tests, given their measured structures and orders, it had the measured easy direction for 16 and the anisotropy constant within a factor of two for 10, but another order can reverse its sign. r²SCAN has no unique form for spins that can tilt. On 60 random magnets with small cells, in the DFT code but with smearing, older PAW data and coarser k-meshes, the spin–orbit part in its multicollinear form, which we trust less, differed from the projected form's by a median of 21%, and had the other sign for 6."}, "notes": ["These values belong to the calculated collinear order, which may well not be the real one, and another order would have others.", "The anisotropy is for 0 K, and includes the dipolar energy. We haven't tested the orbital moments against measurements.", "The remaining notes are on the crystal's structure and ground state.", "r²SCAN puts the magnetic metals Cr, Fe and Co too low in energy beside many of their compounds, so one that has been made can seem unstable, most of all where that element is among its competing phases.", "r²SCAN can give a metal moments that are too large, or that the real one lacks, and can choose the wrong order."], "caution": "The crystal's structure or ground state is in some doubt; see the notes after the results.", "structure": {"cell": {"a": 7.138, "c": 4.03}, "sites": [["Y", "2c", "1/3", "2/3", 0], ["Fe", "3f", 0.1898, 0, 0], ["Fe", "3g", 0.7597, 0, 0.5], ["Ge", "3g", 0.3997, 0, 0.5]], "relaxed_in": "r²SCAN", "starting_structure": "a calculated one from the Alexandria database"}, "values": {"anisotropy_constant_MJ_per_m3": 0.54, "anisotropy_energy_meV_per_magnetic_atom": 0.099, "easy_axis": "c", "hard_axis": "[210]", "direction_is_clear_of_the_k_point_error": true, "orbital_moments_μB": {"spins along c": {"Y": -0.003, "Fe1": 0.048, "Fe2": 0.069}, "spins along b": {"Y": 0.002, "Fe1": 0.05, "Fe2": 0.06}}}, "ground_state": {"method": "r²SCAN", "program": "dft", "energy_above_hull_meV_per_atom": 111, "magnetic_order": "antiferromagnetic"}, "notes_on_the_results": {"notes": ["In the calculated order, spins are parallel out to 4.03 Å, and opposed in 2/3 of the Fe1–Fe2 pairs at 4.54 Å and in none of the Fe1–Fe1 pairs at 4.66 Å. An element's sites are numbered as they come in the structure. The real crystal's pattern can be another.", "Spin–orbit coupling is added to the collinear state by second variation. In r²SCAN the spin moments within atomic spheres are Y ±0.03; Fe1 ±2.57; Fe2 ±2.85 and ±2.80; Ge ±0.09 and ±0.05 μB.", "The easiest direction is c. Spins along b cost 0.099 meV per magnetic atom more, and along [210], the hardest, 0.118. The barrier between the first two is K = 0.54 MJ/m³, to within about 0.02 from the k-points and how they are summed. The order has less symmetry than the crystal, and this is for the domain whose spins are reversed by the shortest step along [110] and kept by that along b.", "In meV per magnetic atom, the energy along b less that along c is made of +0.042 from spin–orbit coupling in second variation with smearing, +0.009 from removing the smearing and +0.048 from the dipolar fields between the atoms (without a sample's shape). Half the change in each element's spin–orbit energy is Y −0.002, Fe +0.011, Ge +0.032. That splits what two elements cause together equally between them, and would add up to the first part if second order were exact.", "Orbital moments are means over a site's atoms, projected on orthogonalised (Löwdin) atomic orbitals, in second variation, and positive where parallel to the atom's spin.", "The dipolar part is summed over the spin density of the run without spin–orbit coupling. It leaves out each atom's field on itself, taking an atom to be all the points that lie nearest to it. With touching spheres as the atoms, it would be +0.047 meV per magnetic atom, in place of +0.048.", "In its projected form, r²SCAN sees the spin density only along the direction that is being tested, so a tilt of the spins away from that direction has no exchange field. Symmetry lets the spins cant when they lie along some of these directions. The projected form leaves out the energy of that canting, which can exceed the whole anisotropy, and reverse its sign.", "The finest k-mesh has 1,200 points. The directions' energies are summed on it by tetrahedra, which have no smearing but converge more slowly with the k-mesh. The density, the spin and orbital moments and the elements' shares have a Gaussian smearing of 0.1 eV. The PAW data and the cutoff, of 561 eV, are the defaults of the DFT code.", "The remaining notes are on the crystal's structure and ground state.", "In its magnetic order, a distortion strains the crystal by up to 0.5% and shifts atoms by up to 0.08 Å, which is averaged out in the structure that is given."]}, "run_times": {"this_property": ["r²SCAN single point (22 atoms, 150 k-points, spin-polarised): 73 s on 8 vCPUs (Intel Xeon).", "NumPy and SciPy, dipolar sum over the spin density: 9 s on 8 vCPUs (Intel Xeon).", "r²SCAN single point with force-theorem magnetic anisotropy, continued from the converged state (22 atoms, 150 k-points, 1,200-point k-mesh for the non-self-consistent bands, spin-polarised): 32 min on 8 vCPUs (Intel Xeon).", "Together these used 4.4 vCPU-hours."]}}